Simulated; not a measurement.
{"formula": "RbBS3", "space_group": "P2_1/c", "property": "point defect", "of": {"defect": "Se on S's site", "site": ["S", "4e", 0.4337, 0.6772, 0.6689]}, "method": {"name": "r²SCAN supercell at one k-point, searched from several starting structures in PBEsol, corrected for its size, and set against HSE06's band edges", "program": "VASP 6.6.1, with our DFT code for the band edges and the permittivity, and pydefect 0.10.1 for the correction"}, "notes": ["An electron that might trap itself beside it wasn't sought. Only the nearest neighbours are listed, so longer bonds may be left out. HSE06 often makes so wide a gap too narrow, by a few tenths of an eV or, in the widest, by over 2 eV, so levels may lie further from one edge or both than is given, and one just inside the true gap may be missed. The edges' error also passes into the formation energies of charged states, and of those with a shallow or localised carrier.", "The remaining notes are on the crystal's structure and ground state.", "The gap in r²SCAN is typically 20 to 30% too narrow, by our tests."], "caution": "Some of these results are doubtful; see the notes after them.", "values": {"host_band_gap_eV": 3.47, "stable_charges": [0], "further_charges_may_be_stable": true, "transition_levels": [], "formation_energy_with_fermi_level_at_valence_band_top_eV": {"0": 0.13}, "formation_energy_with_fermi_level_in_mid_gap_eV": 0.13, "growth_for_these_energies": {"favours_the_defect": "most", "chemical_potentials_from_elements_at_0_K_eV": {"Se": 0.0, "S": -0.12}, "in_equilibrium_with": ["elemental Se", "solid RbBS₂ from the Materials Project"]}}, "structure": {"cell": {"a": 7.128, "b": 11.925, "c": 5.83, "beta": 105.04}, "sites": [["Rb", "4e", 0.2412, 0.0802, 0.2976], ["B", "4e", 0.2084, 0.7317, 0.1839], ["S", "4e", 0.0557, 0.6962, 0.8731], ["S", "4e", 0.31, 0.5972, 0.348], ["S", "4e", 0.4337, 0.6772, 0.6689]], "relaxed_in": "r²SCAN", "starting_structure": "a measured one from the Crystallography Open Database"}, "ground_state": {"method": "r²SCAN", "program": "our DFT code", "energy_above_hull_meV_per_atom": 0, "magnetic_order": "none"}, "notes_on_the_results": {"notes": ["Charges from +2 to −2 were calculated, in a supercell of 60 atoms whose images lie 10.3 Å apart. There, at one mean-value k-point, away from Γ, VASP relaxed 19 defect structures with PBEsol, and then, with r²SCAN, the best at each charge that the defect held. A relaxation stops, often at its first step in the second functional, once it is predicted to gain under 4 meV more in the first or 8 meV in the second, and that gain is counted. One that runs out of steps may have up to 50 meV left. The size correction (after Kumagai and Oba) uses a static permittivity of 5.9 to 9.0 by axis. Of three sites it is on the one that is lowest at a charge of 0, by 0.07 and 0.19 eV in PBEsol. Its other charges were started only there, and on another site its levels may differ.", "Aligned by the mean electrostatic potential, HSE06's valence-band top lies 0.46 eV below r²SCAN's, and its conduction-band bottom 0.32 eV above r²SCAN's, whose gap is 2.69 eV with the supercell's settings. Unless it is said below, a deep level stays put while those edges move, so its depth changes by that edge's shift.", "At a charge of 0, it has 1 B at 2.12 Å and 1 S at 2.21 Å, where S had 1 B at 1.96 Å and 1 S at 2.08 Å. At a charge of −1, with one unpaired electron and 85% of the atoms' spin on two S, it has 1 B at 2.14 Å and 1 S at 2.27 Å, where S had 1 B at 1.96 Å and 1 S at 2.08 Å. At a charge of −2, it has 1 B at 2.18 Å and 1 S at 2.44 Å, where S had 1 B at 1.96 Å and 1 S at 2.08 Å (of which 1 S is now 2.73 Å away), and lies 0.6 Å off the site, and one S atom has moved 1.0 Å away from the defect's site. At a charge of +1 the defect has the localised hole. 44% of its orbital is on one Se, with 39% in all on two S nearby. The Se's bond to B, of 2.12 Å, lengthens by 0.02 Å, and its bond to S, of 2.21 Å, shortens by 0.06 Å. The Se moves 0.26 Å relative to those neighbours.", "The following capture's numbers are only for information, and aren't settled, since the energy of one of its two charges isn't. At a charge of −1 the defect can capture a hole from the valence-band top, which frees 2.49 eV. The atoms then move, by 5.1 amu^½ Å in mass-weighted distance, and give 1.59 eV to phonons, so the emission peaks at 0.90 eV. Of that relaxation, 0.20 eV is the correction for the cell's size, mostly for the ions' polarisation beyond it. The motion and its forces are only those within the cell. By the forces that set off that motion, the phonons' mean energy is 24 meV, and so the Huang–Rhys factor is 66. That makes the band 0.46 eV wide at half its height in the cold, and 0.70 eV at 300 K. The two states' parabolas cross 0.13 eV up, which is the classical barrier to capture without light. Any error in HSE06's gap passes into these energies.", "At a charge of −1, but for the move of the conduction-band bottom to HSE06's, electrons are bound hardly more deeply than in the perfect crystal, if at all, and may lie on the host. So that charge isn't counted. A hole traps itself beside it by 0.29 eV, and in the perfect crystal by 0.26 eV, so the defect hardly binds it, and the energy and levels at a charge of +1 aren't counted. Whether a charge more negative than 0 is stable isn't known, since that turns on an energy that this method can't give.", "These numbers aren't settled, and are only for information. With the Fermi level at the valence-band top, the formation energy came out at −0.15 eV at a charge of +1, 2.62 eV at −1 and 5.15 eV at −2. A localised carrier's energy is from an orbital of the distorted cell without it, and moves with its band edge from r²SCAN to HSE06. Counted from the valence-band top, the runs put the level (+1/0) at 0.29 eV, the level (0/−1) at 2.49 eV and the level (−1/−2) at 2.52 eV."], "on_the_method": {"known_error": "This sort of defect wasn't checked systematically, but donors' levels deeper than 0.1 eV were 0.4 eV from measured ones on average, and anion vacancies' 0.6 eV; formation energies were 0.5 eV off for Schottky and Frenkel pairs, nearly all in halides, and a like calculation of neutral oxygen vacancies was 0.8 eV off."}}, "run_times": {"this_property": ["Our DFT code, r²SCAN single point (20 atoms, 24 k-points): 10 s on 4 vCPUs (Intel Xeon).", "Our DFT code, HSE06 single point with band energies (20 atoms, 24 k-points, bands at 4 k-points): 93 s on 32 vCPUs (AMD EPYC).", "Our DFT code, r²SCAN single point with band energies (20 atoms, 40 k-points, bands at 4 k-points): 23 s on 4 vCPUs (AMD EPYC).", "Our DFT code, r²SCAN DFPT Γ-point phonons, permittivity and Born charges with their ground state (20 atoms, 40 k-points, further k-points of its own for the field's response): 43 s on 16 vCPUs (AMD EPYC).", "pydefect, finite-size charge corrections, 37 runs: 2 to 5 s each on 4 vCPUs, summing to 1.9 min.", "Its runs, timed or not, include those on the perfect crystal, and any on an element, but not those behind its hull of competing phases."]}}